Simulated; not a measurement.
{"formula": "I", "space_group": "Cmce", "property": "the electronic and static permittivities, Born charges and optical vibrations at Γ", "method": {"name": "the dielectric response, starting from the crystal as relaxed in HSEsol", "program": "our DFT code", "run_in": "HSEsol", "as_run": ["Our DFT code calculated the response to a field and the vibrations at Γ by perturbation theory in HSEsol, for the relaxed crystal."], "by_quantity": ["birefringence: HSEsol, of the electrons alone, at long wavelengths; in size", "refractive index: HSEsol, of the electrons alone, at long wavelengths"], "in_general": "Perturbation theory gives the electronic permittivity and, except in most magnets, the Born charges. Where it can't take the ground state's functional, another stands in. Harmonic vibrations give the ions' part. Against measurements, r²SCAN's electronic permittivity was typically 5% off (HSE06's 2%), at worst 31% high or 66% low, and the top frequency 3%. Across 120 crystals, r²SCAN's static permittivity was typically 4% off below 20, and 21% above. Our DFT code gives the electrons' response and force constants. A repeat uses VASP. Our own scripts take slopes where runs give only forces or Berry phases, impose symmetry and sum rules, find the modes, and apply Gonze and Lee's formulas."}, "notes": ["Our DFT code calculated the response to a field and the vibrations at Γ by perturbation theory in HSEsol, for the relaxed crystal."], "caution": "Some of these results are doubtful; see the notes after them.", "structure": {"cell": {"a": 7.501, "b": 4.505, "c": 9.718}, "sites": [["I", "8f", 0, 0.157, 0.1198]], "relaxed_in": "HSEsol", "starting_structure": "a measured one from the Crystallography Open Database"}, "values": {"electronic_permittivity": 8.18, "static_permittivity": null, "refractive_index": 2.86, "birefringence": 2.007, "lowest_optical_vibration_at_Γ_in_cm⁻¹": -23, "highest_vibration_at_Γ_without_the_longitudinal_shift_in_cm⁻¹": 190, "highest_vibration_at_Γ_with_the_longitudinal_shift_in_cm⁻¹": 190}, "notes_on_the_results": {"notes": ["Electronic permittivity ε∞, with the ions held: 3.11 along a, 7.21 along b and 14.22 along c, with a mean of 8.18. Well below the gap and above the vibrations, the mean gives a refractive index of 2.860, and the birefringence is 2.007.", "Born charges in e, as means over directions: I 0.00 (principal values −1.83, 0.00 and +1.83).", "The static permittivity is too unsure to count as a result. A vibration at Γ is imaginary, at 23i cm⁻¹, so in HSEsol the crystal would distort, unless zero-point motion or heat holds it. The ions' response holds only at a minimum. Moving the atoms along the vibration at 23i cm⁻¹ would lower the space group to Cmc2_1. From the electrons and the real vibrations alone, the static permittivity would be 3.11 along a, 10.7 along b and 14.2 along c, with a mean of 9.33.", "Optical vibrations at Γ, without the longitudinal shift, in cm⁻¹: 23i*, 30, 38, 61, 67*, 81, 92, 180, 190. Those marked * are infrared-active. With the field that a long polar wave brings, the polar vibrations reach 82 cm⁻¹ at most, so the highest frequency is still the 190 of one that isn't polar."], "on_the_method": {"caveats": ["The static permittivity is too unsure to count as a result. A vibration at Γ is imaginary, at 23i cm⁻¹, so in HSEsol the crystal would distort, unless zero-point motion or heat holds it."]}}, "run_times": {"this_calculation": ["Our DFT code, HSEsol DFPT Γ-point phonons with their ground state (4 atoms, 144 k-points): 5.7 min on 32 vCPUs (Intel Xeon).", "Our DFT code, HSEsol single point (4 atoms, 75 k-points): 32 s on 16 vCPUs (AMD EPYC).", "Our DFT code, HSEsol DFPT permittivity and Born charges with their ground state (4 atoms, 75 k-points, 1,176-point k-mesh for the field's response in a reduced basis, 18-point k-mesh for the exact exchange in that response): 7.7 min on 32 vCPUs (Intel Xeon).", "Together these used 7.2 vCPU-hours."]}}